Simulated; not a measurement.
{"formula": "C12H24N6O6S4", "space_group": "P-1", "property": "electric field gradients and quadrupole couplings", "method": {"name": "r²SCAN+rVV10", "program": "dft", "known_error": "In our tests on 74 crystals, 83 quadrupole couplings of various elements lay typically 10% from the measured ones, and within 25% four times in five, though small ones can be far off."}, "notes": ["The gradients are for atoms at rest. Vzz is the tensor's principal value of largest size. A coupling is the size of eQVzz/h, for the isotope's tabulated quadrupole moment Q (Stone, IAEA, INDC(NDS)-0833, 2021). A site's number counts its element's sites in the structure's order.", "Our tests had no ²H, and no ¹⁴N in a molecule. Where water or a CH₃, NH₃ or NH₄ group turns, a measured coupling is an average, and can be far smaller.", "The remaining notes are on the crystal's structure and ground state.", "In a crystal of molecules, the gap in r²SCAN+rVV10 was typically 35 to 45% narrower than by G₀W₀ in our tests."], "caution": "Some of these results are doubtful; see the notes after them.", "values": {"sites": {"C1": {"Vzz_1e21_V_per_m2": 1.83, "asymmetry": 0.54}, "C2": {"Vzz_1e21_V_per_m2": -1.76, "asymmetry": 0.53}, "C3": {"Vzz_1e21_V_per_m2": -2.39, "asymmetry": 0.36}, "C4": {"Vzz_1e21_V_per_m2": 1.62, "asymmetry": 0.26}, "C5": {"Vzz_1e21_V_per_m2": 2.76, "asymmetry": 0.06}, "C6": {"Vzz_1e21_V_per_m2": -1.03, "asymmetry": 0.95}, "H1": {"Vzz_1e21_V_per_m2": 3.01, "asymmetry": 0.08, "isotope": "2H", "quadrupole_coupling_size_MHz": 0.208, "highest_NQR_line_MHz": 0.16}, "H2": {"Vzz_1e21_V_per_m2": 2.91, "asymmetry": 0.09, "isotope": "2H", "quadrupole_coupling_size_MHz": 0.201, "highest_NQR_line_MHz": 0.156}, "H3": {"Vzz_1e21_V_per_m2": 3.25, "asymmetry": 0.21, "isotope": "2H", "quadrupole_coupling_size_MHz": 0.225, "highest_NQR_line_MHz": 0.18}, "H4": {"Vzz_1e21_V_per_m2": 3.27, "asymmetry": 0.21, "isotope": "2H", "quadrupole_coupling_size_MHz": 0.226, "highest_NQR_line_MHz": 0.182}, "H5": {"Vzz_1e21_V_per_m2": 2.66, "asymmetry": 0.03, "isotope": "2H", "quadrupole_coupling_size_MHz": 0.184, "highest_NQR_line_MHz": 0.139}, "H6": {"Vzz_1e21_V_per_m2": 3.23, "asymmetry": 0.21, "isotope": "2H", "quadrupole_coupling_size_MHz": 0.223, "highest_NQR_line_MHz": 0.179}, "H7": {"Vzz_1e21_V_per_m2": 3.17, "asymmetry": 0.22, "isotope": "2H", "quadrupole_coupling_size_MHz": 0.219, "highest_NQR_line_MHz": 0.176}, "H8": {"Vzz_1e21_V_per_m2": 3.21, "asymmetry": 0.21, "isotope": "2H", "quadrupole_coupling_size_MHz": 0.222, "highest_NQR_line_MHz": 0.178}, "H9": {"Vzz_1e21_V_per_m2": 2.67, "asymmetry": 0.03, "isotope": "2H", "quadrupole_coupling_size_MHz": 0.185, "highest_NQR_line_MHz": 0.14}, "H10": {"Vzz_1e21_V_per_m2": 3.22, "asymmetry": 0.21, "isotope": "2H", "quadrupole_coupling_size_MHz": 0.222, "highest_NQR_line_MHz": 0.179}, "H11": {"Vzz_1e21_V_per_m2": 2.68, "asymmetry": 0.03, "isotope": "2H", "quadrupole_coupling_size_MHz": 0.185, "highest_NQR_line_MHz": 0.14}, "H12": {"Vzz_1e21_V_per_m2": 2.66, "asymmetry": 0.03, "isotope": "2H", "quadrupole_coupling_size_MHz": 0.184, "highest_NQR_line_MHz": 0.139}, "O1": {"Vzz_1e21_V_per_m2": 12.3, "asymmetry": 0.07, "isotope": "17O", "quadrupole_coupling_size_MHz": 7.59, "highest_NQR_line_MHz": 2.27}, "O2": {"Vzz_1e21_V_per_m2": 12.4, "asymmetry": 0.02, "isotope": "17O", "quadrupole_coupling_size_MHz": 7.7, "highest_NQR_line_MHz": 2.31}, "O3": {"Vzz_1e21_V_per_m2": 12.3, "asymmetry": 0.08, "isotope": "17O", "quadrupole_coupling_size_MHz": 7.6, "highest_NQR_line_MHz": 2.28}, "N1": {"Vzz_1e21_V_per_m2": -8.13, "asymmetry": 0.37, "Vzz_axis": "at 87° to the line to its nearest atom, an H", "isotope": "14N", "quadrupole_coupling_size_MHz": 4.02, "highest_NQR_line_MHz": 3.39}, "N2": {"Vzz_1e21_V_per_m2": -8.3, "asymmetry": 0.36, "Vzz_axis": "at 89° to the line to its nearest atom, an H", "isotope": "14N", "quadrupole_coupling_size_MHz": 4.1, "highest_NQR_line_MHz": 3.44}, "N3": {"Vzz_1e21_V_per_m2": -8.04, "asymmetry": 0.38, "Vzz_axis": "at 89° to the line to its nearest atom, an H", "isotope": "14N", "quadrupole_coupling_size_MHz": 3.98, "highest_NQR_line_MHz": 3.36}, "S1": {"Vzz_1e21_V_per_m2": 17.3, "asymmetry": 0.71, "isotope": "33S", "quadrupole_coupling_size_MHz": 29.0, "highest_NQR_line_MHz": 15.7}, "S2": {"Vzz_1e21_V_per_m2": -2.43, "asymmetry": 0.15, "isotope": "33S", "quadrupole_coupling_size_MHz": 4.08, "highest_NQR_line_MHz": 2.05}}}, "structure": {"cell": {"a": 7.217, "b": 7.521, "c": 10.811, "alpha": 96.49, "beta": 99.51, "gamma": 118.31}, "sites": [["C", "2i", 0.0163, 0.4674, 0.1645], ["C", "2i", 0.0463, 0.5678, 0.0603], ["C", "2i", 0.0983, 0.7425, 0.8782], ["C", "2i", 0.3476, 0.2627, 0.8593], ["C", "2i", 0.405, 0.1526, 0.3658], ["C", "2i", 0.4789, 0.4897, 0.9272], ["H", "2i", 0.0746, 0.5435, 0.2648], ["H", "2i", 0.1433, 0.8559, 0.8196], ["H", "2i", 0.138, 0.1781, 0.3668], ["H", "2i", 0.1493, 0.8795, 0.3783], ["H", "2i", 0.1894, 0.1864, 0.8822], ["H", "2i", 0.3041, 0.8292, 0.6322], ["H", "2i", 0.3091, 0.5991, 0.6409], ["H", "2i", 0.3691, 0.4051, 0.3592], ["H", "2i", 0.3665, 0.4362, 0.1001], ["H", "2i", 0.3877, 0.8746, 0.3734], ["H", "2i", 0.3904, 0.5686, 0.8973], ["H", "2i", 0.4351, 0.1821, 0.8867], ["O", "2i", 0.1645, 0.3164, 0.648], ["O", "2i", 0.1662, 0.9924, 0.6424], ["O", "2i", 0.502, 0.3113, 0.656], ["N", "2i", 0.2935, 0.2513, 0.3583], ["N", "2i", 0.3057, 0.9534, 0.3713], ["N", "2i", 0.3857, 0.7501, 0.6345], ["S", "2i", 0.1712, 0.8214, 0.0439], ["S", "2i", 0.2914, 0.2187, 0.6888]], "relaxed_in": "r²SCAN+rVV10", "starting_structure": "a measured one from the Crystallography Open Database"}, "ground_state": {"method": "r²SCAN+rVV10", "program": "dft", "energy_above_hull_meV_per_atom": 119, "magnetic_order": "none"}, "notes_on_the_results": {"notes": ["By Löwdin's projections, N1's p orbital along the axis of Vzz holds 1.68 electrons, and the two across it 1.29 each on average; N2's p orbital along the axis of Vzz holds 1.69 electrons, and the two across it 1.29 each on average; N3's p orbital along the axis of Vzz holds 1.69 electrons, and the two across it 1.29 each on average. These counts move charge from anions to cations, so they compare only between sites with like neighbours, and to about 0.03 electron. In our tests such counts followed large changes of a gradient, but not always those of about 10%.", "Where the asymmetry is near 1, Vzz's sign and axis say little."]}, "run_times": {"this_property": ["r²SCAN+rVV10 single point with electric field gradients (52 atoms, 90 k-points): 24 s on 16 vCPUs (AMD EPYC).", "r²SCAN+rVV10 single point (52 atoms, 90 k-points): 34 s on 16 vCPUs (AMD EPYC).", "Together these used 15 vCPU-minutes."]}}